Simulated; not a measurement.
{"material": "amorphous C₃₉Si₃₃N₂₈ at 3.075 g/cm³", "family": "covalent amorphous films", "design": {"base": "Si", "second": "N", "second_percent": 28, "third": "C", "third_percent": 39, "fourth": null, "fourth_percent": 0, "packing": 103}, "nominal_atomic_percent": {"C": 39.0, "N": 28.0, "Si": 33.0}, "method": "Learned potentials (NEPs) cooled 6 melts of about 100 atoms (starting temperature 4400 to 5000 K) at 9.6 to 41 K/ps, at the design's density. Of several coolings of each, the amorphous one of lowest energy was annealed by the learned potential PET-MAD. The amorphous ones were 5 from NEP89. r²SCAN+rVV10 then relaxed each glass's atoms at 0 K. Springs hindered gas molecules from forming while it was hot, and where there is Si they also hinder any O from bonding to C or H. The density is an input. So fast a quench leaves far more dangling bonds than a real film has, and the composition may really crystallise or unmix. VASP then calculated the cells in r²SCAN+rVV10 at one k-point, without spin. A cell counts as relaxed if no force is over 0.15 eV/Å. A learned potential proposes how the ions follow a strain or a field, and directions in which it slides are pinned. That can leave one cell's modulus a fifth too high. The moduli are Voigt's averages, an upper bound. Neighbours are counted within 0.4 Å of the sum of their covalent radii but not across four-membered rings, and their means are over the atoms other than hydrogen. The mean bond length averages each kind of bond's median, and leaves out bonds to hydrogen. The formation energy is from the elements' crystals and molecules, whose runs had their own cutoff and k-meshes, with no correction. The electrons' responses are plain r²SCAN's. The spectrum is of independent electrons on a finer mesh, with the empty bands raised by HSE06's shift. The index is at 633 nm, from ε∞ in a finite field, with that spectrum's dispersion. A defect's absorption can pull a cell's index below √ε∞.", "check_against_measurements": {"summary": "Against measurements on deposited films, at their measured densities, this method's mean error, and its root-mean-square error in a change, were: Young's modulus 15% high and 31% (9 cases, and 4 with no value); index 31% high and 76% (10 cases, and 7 with no value); dielectric constant κ 4% low and 23% (13 cases, and 1 with no value). Over amorphous materials of all sorts, they were 1% high and 2% for 50 bond lengths, and 1% high and 13% for 53 coordination numbers. The index did no better than predicting no change. No formation energy or thermal conductivity was compared.", "properties": {"Young's modulus": {"bar": "missed, with an error in a change of 31%, against a bar of 22% and 143% for predicting no change", "least_change_taken_as_resolved": "37%"}, "dielectric constant κ": {"bar": "missed, with an error in a change of 23%, against a bar of 15% and 40% for predicting no change", "least_change_taken_as_resolved": "27%"}, "mean bond length": {"bar": "missed, with an error in a change of 2.7% among films, against a bar of 2% and 22% for predicting no change", "least_change_taken_as_resolved": "4%"}, "mean coordination number": {"bar": "missed, with an error in a change of 13% (15% among films), against a bar of 10% and 69% for predicting no change", "least_change_taken_as_resolved": "17%"}}, "failed": {"refractive index": "an error in a change of 76%, against a bar of 3.5% and 18% for predicting no change"}}, "caution": "Some of these results are doubtful; see the notes after them.", "density_g_per_cm3": {"mean": 3.075, "standard_error": 0.0, "cells": 5}, "youngs_modulus_gpa": {"mean": 300.458, "standard_error": 4.382, "cells": 5}, "mean_coordination": {"mean": 3.528, "standard_error": 0.015, "cells": 5}, "mean_bond_length_angstrom": {"mean": 1.715, "standard_error": 0.005, "cells": 5}, "formation_energy_ev_per_atom": {"mean": -0.214, "standard_error": 0.013, "cells": 5}, "pressure_gpa": {"mean": 5.896, "standard_error": 1.503, "cells": 5}, "reuss_lower_bound_on_youngs_modulus_gpa": 286.275, "neighbours": {"C": {"C": {"number": 2.092, "median_distance_angstrom": 1.458}, "N": {"number": 0.046, "median_distance_angstrom": 1.383}, "Si": {"number": 1.236, "median_distance_angstrom": 1.869}}, "N": {"C": {"number": 0.064, "median_distance_angstrom": 1.383}, "Si": {"number": 2.993, "median_distance_angstrom": 1.74}}, "Si": {"C": {"number": 1.461, "median_distance_angstrom": 1.869}, "N": {"number": 2.539, "median_distance_angstrom": 1.74}, "Si": {"number": 0.109, "median_distance_angstrom": 2.52}}}, "notes_on_the_results": {"remarks": ["1 of the 6 melts ended with crystallites or stacked layers, and is left out.", "Cell 2 gave no response to a field. Its ε∞ was very uneven or far too large, as a level in the gap can make it, and is left out.", "Cell 3 gave no response to a field. Its gap in r²SCAN is under 0.25 eV, which is too narrow for a finite field.", "Cell 4 gave no response to a field. Its ε∞ was very uneven or far too large, as a level in the gap can make it, and is left out.", "HSE06's highest filled and lowest empty levels at Γ, which may be a defect's, lie 0.83, 0.33, 0.69 eV apart in the cells. It puts the six levels on each side of the gap 0.62 eV further apart, on average, than r²SCAN does."]}, "run_times": ["melt and quenches on learned NEPs in LAMMPS, and an anneal on PET-MAD-S 1.6, 6 runs (100 atoms): 2,754 to 2,842 s each on 4 vCPUs (Intel Xeon).", "r²SCAN+rVV10 relaxation in VASP, 5 runs (100 atoms): 392 to 563 s each on 16 vCPUs (AMD EPYC, Intel Xeon).", "r²SCAN response to a field in VASP, 2 runs (100 atoms): 802 to 1,698 s each on 16 vCPUs (AMD EPYC, Intel Xeon).", "r²SCAN+rVV10 force constants in VASP, with no result: 340 s on 16 vCPUs (AMD EPYC).", "r²SCAN+rVV10 elastic constants in VASP, 5 runs (100 atoms): 531 to 828 s each on 16 vCPUs (AMD EPYC, Intel Xeon).", "HSE06 levels in VASP, 3 runs (100 atoms): 69 to 704 s each on 16 vCPUs (AMD EPYC, Intel Xeon).", "r²SCAN optical spectrum in VASP, 3 runs (100 atoms): 291 to 331 s each on 16 vCPUs (AMD EPYC, Intel Xeon).", "r²SCAN response to a field in VASP, with no result: 47 s on 16 vCPUs (AMD EPYC).", "r²SCAN+rVV10 force constants in VASP (100 atoms): 542 s on 16 vCPUs (AMD EPYC)."]}